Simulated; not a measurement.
{"formula": "Ba4SnF10", "space_group": "I4/m", "property": "large polarons", "method": {"name": "r²SCAN, by Fröhlich's model and Feynman's solution of it, from the band masses, the Born charges and the vibrations at Γ", "program": "dft", "known_error": "In our tests on six simple semiconductors and halides, the electrons' coupling lay within 20% of the value that follows from measurements in five (listed by Devreese, arXiv:cond-mat/0004497) and was half of it in CuCl (whose measured phonon we took from memory), and holes, edges of d or f bands and compounds of Pb, Bi or Po weren't tested."}, "notes": ["Spin–orbit coupling is left out. Where an edge is made of the levels of Sn, other than s levels, it can change that carrier's mass severalfold, and the other values change with the mass.", "Masses are in electron masses, at the polar phonons' energy from each band edge, and α is the Fröhlich coupling. The model leaves out short-range forces, which can trap a carrier whatever its α.", "Here k is in the reciprocal vectors of the cell that is given.", "The remaining notes are on the crystal's structure and ground state.", "The gap of a halide in r²SCAN is typically 25 to 35% too narrow, by our tests."], "caution": "Some of these results are doubtful; see the notes after them.", "structure": {"cell": {"a": 9.671, "c": 6.123}, "sites": [["Ba", "8h", 0.2023, 0.3993, 0], ["Sn", "2a", 0, 0, 0], ["F", "4d", 0, 0.5, 0.25], ["F", "16i", 0.097, 0.1936, 0.2411]], "relaxed_in": "r²SCAN", "starting_structure": "a calculated one from the Alexandria database"}, "values": {"electron_frohlich_coupling": null, "electron_polaron_binding_meV": null, "electron_polaron_mass_m_e": null, "hole_frohlich_coupling": null, "hole_polaron_binding_meV": null, "hole_polaron_mass_m_e": null, "mean_longitudinal_polar_phonon_meV": null}, "ground_state": {"method": "r²SCAN", "program": "dft", "energy_above_hull_meV_per_atom": 53, "magnetic_order": "none"}, "notes_on_the_results": {"notes": ["A vibration at Γ is imaginary, at 89i cm⁻¹, so the crystal would distort. That vibration's kinetic energy is 68% F and 32% Sn.", "ε∞ is 2.50. What follows is for the undistorted crystal, and leaves out any vibration that stays imaginary with the long wave's own field. By the others, 1/ε∞ − 1/ε₀, as a mean over directions, is 0.516, which is over 1/ε∞, as it can be only in an unstable crystal. The longitudinal polar modes that screen most lie between 8 and 42 meV. One mean stands for them only roughly. Of all this, only ε∞ counts as a value.", "Electrons, at the zone-boundary point k = (0.5, 0.5, 0): the conductivity mass is 1.2, and α uses ⟨√m⟩² = 1.2. Summed over the polar modes, α is 14.98, and with a mean phonon of 23 meV the length √(ħ/2mω) is 11.8 Å. The polaron is bound by 600 meV, and its mass is 1100. The polaron's binding and mass are unsure, since so strongly coupled a carrier may well trap itself and hop, which a large polaron's model doesn't describe. Another valley at the zone-boundary point k = (0.5, 0, 0.5), 0.15 eV further from the gap, is left out. None of these numbers for the electrons counts as a value, since the crystal would distort.", "Holes, at the zone-boundary point k = (0.5, 0.5, 0.5): the conductivity mass is 5.3, and α uses ⟨√m⟩² = 11. Summed over the polar modes, α is 42.16, and with a mean phonon of 23 meV the length √(ħ/2mω) is 3.9 Å. The polaron is bound by 4460 meV, and its mass is 1900000. With the band's anisotropy, the coupling is taken to add to the polaron's mass as α = 65.07 would in a round band. By direction and band, the masses run from about 2.3 to 58 or more, so one mass stands for them only roughly. The polaron's binding and mass are unsure, since so strongly coupled a carrier may well trap itself and hop, which a large polaron's model doesn't describe. None of these numbers for the holes counts as a value, since the crystal would distort."]}, "run_times": {"this_property": ["r²SCAN DFPT Γ-point phonons, permittivity and Born charges with their ground state (15 atoms, 32 k-points, further k-points of its own for the field's response): 21 s on 16 vCPUs (AMD EPYC).", "r²SCAN single point with band energies, 2 runs (15 atoms, 32 k-points): 9 s (bands at 98 k-points) and 10 s (bands at 91 k-points) on 16 vCPUs.", "r²SCAN single point with band energies, 3 runs (15 atoms, 32 k-points): from 9 s (bands at 1 k-point) to 15 s (bands at 22 k-points) on 4 vCPUs (Intel Xeon), summing to 36 s.", "Together these used 13 vCPU-minutes."]}}